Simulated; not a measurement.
{"material": "amorphous SiO₂/largely crystalline HfO₂ with an oxide layer of 75% Sr and 25% Ge", "family": "dipole layers between amorphous silica and largely crystalline hafnia", "design": {"dopant": "Ge", "codopant": "Sr", "share": 75}, "added_cations_1e14_per_cm2": {"Ge": 1.81, "Sr": 5.44}, "method": "Learned potentials made this structure. NEP89 quenched the two films, and PET-MAD relaxed them, and then, with every mass set to 25 u, melted the middle of the stack at 5000 K, held it at 3200 K for 4.5 ps, cooled it to 1400 K in 9 ps and then to 100 K, and relaxed it. r²SCAN at 500 eV (PAW, Γ point, dipole correction) then relaxed it for up to 12 steps, towards 0.12 eV/Å. Atoms tagged 0 stayed where the potentials put them, and those tagged 2 moved as one body. The undoped stacks' and crystalline oxides' values were calculated beforehand in the DFT code, with the same PAW files. A threshold shift is the vacuum step of a blank, which is the same stack with a layer of HfO₂, less this stack's.", "check_against_measurements": "This method missed its check: for six elements, differences between mean shifts were 0.32 V off, where 0.25 was allowed and predicting no change gives 0.44. That supports a large change's direction, and not its size. The other quantities are unchecked. No measured shift was compared for Ge. Measured with Sr alone, in other stacks: the most negative of five caps of unknown dose (Kirsch et al., Applied Physics Letters, 2008), whose shifts were 0.25 to 0.6 V in size (Sivasubramani et al., VLSI Symposium 2007).", "limits": "There is no silicon channel, gate metal or fixed charge, and the layer was put at the interface by hand. The potentials have no explicit long-range electrostatics. PET-MAD's energies favour large dipoles more than r²SCAN's do, so it probably exaggerates differences between layers. The slab's free faces can set its gap. The melt's height is fixed by an assumed volume for each oxide, which the added thickness mostly repeats.", "note": "This is one small glass. Its step scatters from glass to glass by 0.6 to 1.2 V, depending on the layer, so only the mean of many is a prediction. A state's shares are as the DFT code divides it among the atoms, and another division would give other shares.", "zero_of_the_shifts": "The blank only adds HfO₂ to HfO₂, which should shift nothing, yet its vacuum step lies 0.26 ± 0.05 V from that of the stack with no layer, for an unknown cause. So the zero of these shifts is unsure by about that much, and those from the blank were mostly more negative than the measured ones.", "threshold_shift_of_all_cells_V": {"mean": -0.923, "standard_error": 0.083, "cells": 128, "mean_from_the_stack_with_no_layer": -0.659}, "r2SCAN": {"vacuum_step_hafnia_less_silica_eV": 2.012, "slab_gap_eV": 0.606, "highest_filled_state_shares": {"O": 0.93, "Si": 0.0, "Hf": 0.03, "Ge": 0.0, "Sr": 0.04}, "lowest_empty_state_shares": {"O": 0.48, "Si": 0.52, "Hf": 0.0, "Ge": 0.0, "Sr": 0.0}, "threshold_shift_V": -3.638, "largest_force_left_eV_per_angstrom": 0.115, "dopants": {"Ge": {"effective_coordination_number": 3.83, "oxygen_bond_angstrom": 1.765, "share_of_its_oxygens_on_Si": 0.38, "share_of_its_oxygens_on_Hf": 0.38}, "Sr": {"effective_coordination_number": 5.35, "oxygen_bond_angstrom": 2.548, "share_of_its_oxygens_on_Si": 0.35, "share_of_its_oxygens_on_Hf": 0.58}}, "Si_O_Si_bridges": 44, "oxygens_on_one_Si": 7, "O_O_bonds": 0}, "structure_from_the_learned_potentials": {"cell_angstrom": [10.5, 10.5, 29.0], "elements": "O Si O O O O O O O O O O O Si Si Si O O Si Si O O O O Si Si O Si Si O Si O Si O O O O Si O Si Si O O O Si O O O O O Si O O O O O O O Si O Si O Si O O Si Si Si Si O O O O Hf O O O Hf O O O Hf O O Hf O O Hf Hf O O Hf O O O O Hf O O O O Hf Hf O Hf O Hf Hf O Hf O O O Hf O O Hf O O Hf O O O Hf Hf O Hf O O O O Hf Hf O O Hf O O O O O Hf O O O O O Ge O O Sr O Sr Sr O O O O Sr Ge Sr Sr", "tags": "100110001110111100110010000011100110110001111101011010011110000111001100121121222111221122211111122121222221211212221121221121112212211221112221111111111111111111", "positions_angstrom": [[7.392, 8.625, 11.958], [8.002, 7.991, 6.032], [7.133, 3.147, 7.403], [7.834, 6.584, 9.45], [2.701, 5.86, 11.112], [8.863, 3.274, 5.495], [6.727, 7.056, 5.645], [1.797, 2.548, 8.482], [9.449, 6.832, 11.885], [5.887, 5.175, 15.033], [3.955, 6.123, 13.492], [3.029, 1.208, 6.568], [9.922, 9.269, 12.529], [6.025, 9.417, 11.716], [10.14, 2.212, 12.087], [5.614, 6.212, 13.855], [7.755, 9.486, 5.37], [6.931, 1.698, 5.146], [5.981, 4.334, 11.693], [3.412, 10.255, 12.498], [6.109, 5.636, 7.778], [7.339, 0.576, 7.506], [6.454, 4.471, 10.153], [2.779, 5.827, 8.384], [5.842, 5.8, 6.191], [6.678, 1.872, 8.273], [9.803, 2.257, 7.951], [6.895, 0.259, 5.948], [4.003, 9.427, 9.726], [1.97, 4.491, 13.257], [3.253, 5.051, 12.464], [10.271, 7.116, 8.163], [10.006, 3.238, 6.632], [0.314, 10.444, 14.737], [6.731, 3.009, 12.247], [5.298, 10.439, 5.95], [4.988, 6.484, 9.884], [7.215, 1.709, 11.402], [10.113, 4.796, 7.078], [2.876, 5.554, 6.784], [8.895, 7.682, 8.821], [7.137, 1.896, 9.799], [6.327, 0.504, 11.916], [5.55, 9.182, 10.169], [8.953, 8.292, 11.604], [8.756, 1.466, 11.78], [8.03, 8.326, 7.616], [4.384, 4.022, 11.925], [1.516, 6.285, 6.199], [6.069, 7.695, 14.196], [0.581, 10.192, 13.201], [4.183, 9.732, 8.115], [4.667, 9.173, 12.578], [0.881, 2.665, 5.983], [4.234, 6.1, 6.06], [9.206, 8.727, 10.012], [2.003, 9.392, 12.866], [3.35, 10.488, 10.798], [3.372, 6.535, 9.753], [3.01, 3.944, 6.59], [10.464, 6.344, 6.739], [6.355, 4.455, 5.376], [4.367, 0.51, 7.153], [0.736, 1.086, 12.339], [0.079, 2.868, 10.583], [6.396, 5.867, 9.325], [2.219, 2.569, 6.902], [7.271, 3.165, 5.79], [0.36, 2.501, 9.114], [3.029, 8.11, 9.774], [9.401, 7.14, 5.733], [5.075, 1.674, 8.056], [9.288, 9.602, 18.103], [9.208, 10.037, 23.426], [3.943, 9.904, 19.889], [0.474, 9.885, 20.01], [5.708, 8.574, 22.033], [9.205, 5.717, 19.694], [2.208, 0.796, 21.846], [2.208, 3.322, 22.034], [7.458, 0.831, 23.802], [7.485, 8.387, 18.506], [5.63, 7.023, 18.257], [10.466, 5.619, 14.822], [7.457, 7.455, 22.322], [3.956, 6.081, 23.794], [7.49, 7.151, 20.166], [3.982, 3.08, 18.378], [2.208, 10.039, 23.427], [3.959, 8.889, 23.854], [9.206, 0.791, 21.843], [5.751, 0.49, 19.73], [7.505, 1.909, 20.134], [9.262, 4.373, 18.046], [2.132, 1.828, 18.18], [9.286, 7.073, 18.185], [7.422, 3.1, 18.29], [3.958, 0.831, 23.798], [2.208, 8.572, 22.035], [4.351, 8.36, 16.3], [5.708, 6.048, 21.841], [2.245, 5.764, 19.7], [3.958, 2.206, 22.327], [9.208, 3.317, 22.038], [5.708, 4.79, 23.423], [7.455, 3.641, 23.853], [3.956, 7.457, 22.324], [0.482, 3.217, 18.445], [7.457, 8.889, 23.849], [3.992, 8.447, 18.43], [3.921, 1.898, 20.163], [0.459, 3.638, 23.853], [7.477, 4.633, 19.825], [5.709, 10.04, 23.426], [9.209, 8.568, 22.035], [0.455, 6.079, 23.803], [9.23, 0.542, 19.728], [2.211, 4.39, 18.105], [9.211, 6.041, 21.842], [2.218, 0.525, 19.714], [2.202, 6.045, 21.844], [3.958, 3.64, 23.852], [0.466, 4.64, 19.931], [0.491, 8.432, 18.595], [0.457, 7.452, 22.328], [2.239, 7.1, 18.137], [5.707, 5.693, 19.722], [5.782, 9.558, 18.237], [0.458, 8.888, 23.854], [7.457, 6.082, 23.794], [5.71, 1.804, 18.235], [2.207, 4.789, 23.426], [7.457, 2.204, 22.328], [0.496, 7.192, 20.184], [3.952, 4.634, 19.896], [0.458, 2.203, 22.327], [5.708, 3.323, 22.032], [7.401, 8.123, 16.455], [5.672, 4.353, 18.075], [0.464, 1.971, 20.162], [5.71, 0.797, 21.845], [9.208, 4.788, 23.426], [0.456, 0.829, 23.798], [9.316, 1.809, 18.162], [3.54, 0.948, 13.518], [10.014, 3.346, 13.178], [3.888, 2.993, 16.369], [0.562, 4.051, 14.465], [6.372, 10.429, 15.274], [0.755, 2.958, 15.76], [8.719, 0.581, 16.064], [7.536, 9.89, 19.956], [2.366, 1.066, 15.814], [3.89, 5.613, 16.424], [3.905, 7.197, 20.173], [7.586, 2.88, 16.324], [6.348, 5.683, 12.478], [2.145, 9.622, 18.074], [5.665, 2.314, 14.977], [5.955, 8.785, 15.645], [8.27, 5.638, 16.07], [0.888, 6.999, 13.047]]}, "structure_after_r2SCAN": {"cell_angstrom": [10.5, 10.5, 29.0], "elements": "O Si O O O O O O O O O O O Si Si Si O O Si Si O O O O Si Si O Si Si O Si O Si O O O O Si O Si Si O O O Si O O O O O Si O O O O O O O Si O Si O Si O O Si Si Si Si O O O O Hf O O O Hf O O O Hf O O Hf O O Hf Hf O O Hf O O O O Hf O O O O Hf Hf O Hf O Hf Hf O Hf O O O Hf O O Hf O O Hf O O O Hf Hf O Hf O O O O Hf Hf O O Hf O O O O O Hf O O O O O Ge O O Sr O Sr Sr O O O O Sr Ge Sr Sr", "tags": "100110001110111100110010000011100110110001111101011010011110000111001100121121222111221122211111122121222221211212221121221121112212211221112221111111111111111111", "positions_angstrom": [[7.531, 8.458, 11.87], [8.002, 7.991, 6.032], [7.133, 3.147, 7.403], [7.856, 6.559, 9.432], [2.765, 5.777, 11.114], [8.863, 3.274, 5.495], [6.727, 7.056, 5.645], [1.797, 2.548, 8.482], [9.651, 6.729, 11.724], [6.185, 4.921, 14.812], [4.167, 5.911, 13.422], [3.029, 1.208, 6.568], [10.04, 9.142, 12.515], [6.167, 9.243, 11.639], [10.262, 2.04, 12.081], [5.851, 6.018, 13.714], [7.755, 9.486, 5.37], [6.931, 1.698, 5.146], [6.079, 4.17, 11.563], [3.568, 10.074, 12.409], [6.109, 5.636, 7.778], [7.339, 0.576, 7.506], [6.544, 4.33, 10.011], [2.779, 5.827, 8.384], [5.842, 5.8, 6.191], [6.678, 1.872, 8.273], [9.803, 2.257, 7.951], [6.895, 0.259, 5.948], [4.125, 9.34, 9.7], [2.135, 4.293, 13.187], [3.396, 4.896, 12.402], [10.271, 7.116, 8.163], [10.006, 3.238, 6.632], [0.609, 10.275, 14.627], [6.823, 2.865, 12.16], [5.298, 10.439, 5.95], [5.032, 6.358, 9.911], [7.327, 1.553, 11.36], [10.113, 4.796, 7.078], [2.876, 5.554, 6.784], [8.895, 7.682, 8.821], [7.209, 1.801, 9.766], [6.457, 0.332, 11.846], [5.688, 9.058, 10.069], [9.104, 8.19, 11.559], [8.866, 1.326, 11.74], [8.03, 8.326, 7.616], [4.48, 3.886, 11.736], [1.516, 6.285, 6.199], [6.328, 7.488, 14.014], [0.78, 10.029, 13.088], [4.183, 9.732, 8.115], [4.792, 8.96, 12.449], [0.881, 2.665, 5.983], [4.234, 6.1, 6.06], [9.27, 8.724, 9.979], [2.156, 9.2, 12.688], [3.519, 10.423, 10.747], [3.423, 6.465, 9.773], [3.01, 3.944, 6.59], [10.464, 6.344, 6.739], [6.355, 4.455, 5.376], [4.367, 0.51, 7.153], [0.869, 0.897, 12.172], [0.122, 2.798, 10.596], [6.441, 5.797, 9.325], [2.219, 2.569, 6.902], [7.271, 3.165, 5.79], [0.363, 2.485, 9.116], [3.132, 8.045, 9.754], [9.401, 7.14, 5.733], [5.075, 1.674, 8.056], [9.736, 9.265, 17.885], [9.667, 9.648, 23.206], [4.388, 9.54, 19.674], [0.922, 9.502, 19.8], [6.167, 8.185, 21.813], [9.654, 5.372, 19.489], [2.667, 0.408, 21.626], [2.668, 2.933, 21.815], [7.918, 0.442, 23.582], [7.93, 8.049, 18.306], [6.11, 6.69, 18.011], [10.664, 5.369, 14.777], [7.916, 7.066, 22.103], [4.416, 5.692, 23.574], [7.93, 6.783, 19.941], [4.433, 2.74, 18.215], [2.668, 9.65, 23.208], [4.418, 8.5, 23.634], [9.665, 0.402, 21.624], [6.192, 0.144, 19.509], [7.952, 1.537, 19.91], [9.695, 4.04, 17.854], [2.592, 1.508, 18.016], [9.69, 6.739, 17.965], [7.885, 2.761, 18.13], [4.418, 0.442, 23.578], [2.668, 8.183, 21.816], [4.711, 8.061, 16.111], [6.168, 5.659, 21.621], [2.68, 5.411, 19.499], [4.417, 1.817, 22.107], [9.667, 2.928, 21.818], [6.168, 4.401, 23.203], [7.914, 3.252, 23.633], [4.416, 7.068, 22.105], [0.918, 2.88, 18.243], [7.916, 8.5, 23.63], [4.426, 8.105, 18.236], [4.394, 1.522, 19.941], [0.919, 3.249, 23.633], [7.922, 4.269, 19.627], [6.168, 9.651, 23.206], [9.669, 8.179, 21.815], [0.915, 5.69, 23.583], [9.684, 0.183, 19.52], [2.65, 4.062, 17.911], [9.671, 5.652, 21.622], [2.656, 0.163, 19.516], [2.662, 5.656, 21.624], [4.418, 3.251, 23.633], [0.909, 4.274, 19.728], [0.928, 8.085, 18.379], [0.917, 7.063, 22.108], [2.69, 6.759, 17.917], [6.16, 5.359, 19.504], [6.219, 9.237, 17.987], [0.918, 8.499, 23.634], [7.917, 5.693, 23.574], [6.166, 1.471, 18.002], [2.667, 4.4, 23.206], [7.916, 1.815, 22.108], [0.942, 6.812, 19.942], [4.407, 4.275, 19.68], [0.918, 1.814, 22.107], [6.167, 2.934, 21.812], [7.818, 7.911, 16.206], [6.133, 4.03, 17.851], [0.902, 1.583, 19.935], [6.17, 0.408, 21.626], [9.668, 4.4, 23.207], [0.915, 0.44, 23.578], [9.739, 1.47, 17.952], [3.704, 0.751, 13.427], [10.19, 3.1, 13.238], [4.266, 2.689, 16.193], [0.815, 3.814, 14.471], [6.66, 10.176, 15.044], [1.154, 2.726, 15.722], [9.01, 0.209, 15.942], [7.976, 9.525, 19.73], [2.742, 0.741, 15.733], [4.234, 5.268, 16.303], [4.374, 6.821, 19.934], [8.028, 2.614, 16.122], [6.493, 5.536, 12.273], [2.577, 9.294, 17.846], [6.07, 2.082, 14.898], [6.306, 8.543, 15.504], [8.469, 5.312, 16.009], [0.996, 6.812, 13.077]]}, "run_times": ["melt and quench of 2 cells with the learned potential PET-MAD, 64 runs (162 atoms): 2,434 to 6,188 s each on 4 vCPUs (AMD EPYC, Intel Xeon).", "r²SCAN relaxation, 128 runs (162 atoms): 106 to 1,242 s each on 16 vCPUs (AMD EPYC, Intel Xeon).", "HSE06 single point, 4 runs (162 atoms): 413 to 866 s each on 16 vCPUs (AMD EPYC, Intel Xeon)."]}